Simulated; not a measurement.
{"fragment": "SiH3SiH2SiH2", "formula": "Si3H7", "covered_by": "CH3*, 12 in the cell, or 7.8 a nm²", "face": "NbSi₂(10-12)", "about": "Part of a network of reactions for the thermal atomic layer deposition of NbSi2 on itself. The slab was cut from the crystal at rev-vdW-DF2's lattice (a = 4.810, c = 6.607 Å), and is 7.6 Å thick, with its lowest 52% of atoms held and Si outermost. In rev-vdW-DF2 it had the lowest surface energy, by only 1 to 3%, of 24 endings of 6 low-index faces that aren't polar, each in its smallest cell, at chemical potentials midway between those of the film's equilibria with its two neighbouring solids. In rev-vdW-DF2's tests of this slab with Cl, CO and an adatom, a finer k-mesh than the energies' moved an energy of adsorption by up to 0.006 eV (0.5%), a wider cell (where the site was the same) by 0.01 eV (1.0%), and more held layers by 0.03 eV (2.5%), where the percentages are of those energies' mean size.", "method": "Plane-wave PAW DFT in our DFT code. rev-vdW-DF2 made the structures and vibrations, from starts that learned potentials proposed, and r²SCAN+rVV10, optB88-vdW and RPBE are single points on those structures. optB88-vdW is close kin to rev-vdW-DF2, so their agreement shows little. RPBE has no dispersion, so it binds large fragments too weakly, to the slab and to each other. A star marks what is adsorbed. Energies are electronic, with no zero-point energy unless they say so. PET-MAD ran with D3 dispersion. The slab is Nb27Si60, with its lowest 45 atoms held, in a cell of 1.53 nm² by 27.5 Å, with a dipole correction. Its k-mesh is 2×2 shifted for structures and 3×3 shifted for energies, which are extrapolated from a Gaussian smearing of 0.2 eV. Each energy had a search for lower electronic states. rev-vdW-DF2's also tested for a magnet, and the other methods have spin only where it found one. In a bond or a structure the slab's atoms are marked (s) and the layer's (l), and z is from the slab's highest atom under the layer alone. Atoms count as bonded within 1.22 times the sum of their covalent radii plus 0.1 Å, and hollows of different stacking aren't told apart. Wavenumbers are with the slab held still, so by the reduced mass the stretch of a bond to one of its atoms is too low, by up to about half where that atom is much the lighter. The layer is held still too, so the stretch of a heavy atom's bond to one of its light atoms can be several times too low. The layer's copies are spectators, and whatever the equation names is added to them. Every structure has that same count, which stay whole on the slab but are arranged anew, and its energy is taken against the layer alone, as its own search arranged it, which needn't be the lowest way. What is added can squeeze the spectators into the rest of a small cell, which can cost more than on a wide face at this coverage. Only a metal atom that is added, bare or in a complex, may bond to spectators, and not if one of its ligands is their like. Any other bond to one counts as another species, and so as another step. Whether such a layer would form, or last at a process's temperature, isn't tested here.", "the_layer_alone_in_rev-vdW-DF2": {"copies_by_their_bonds": {"C to 1 Si": 6, "C to 1 Nb and 1 Si; H to 1 Nb": 5, "C to 1 Nb": 1}, "it_rebuilds_the_face": "It moves atoms of the slab by up to about 1.5 Å."}, "known_errors": ["Against 9 binding energies of H, O and small molecules on Ru, Rh and Ir, derived from measurements, the mean absolute error was 0.33 eV (29% of the mean size) in rev-vdW-DF2, 0.49 (43%) in r²SCAN+rVV10, 0.33 (29%) in optB88-vdW and 0.29 (25%) in RPBE. In rev-vdW-DF2, all of them were too strong. RPBE's error is mostly that of NH₃ and two alkanes, which it binds too weakly or not at all. In rev-vdW-DF2, 7 differences between them of over 0.2 eV (0.61 on average) were 25% off, and 100% had the right sign. So rev-vdW-DF2 missed our pass mark (0.2 eV and 25%, with differences under 50% off and 85% right in sign). Trends between faces are barely tested. No measured case had a halogen, a precursor or a large ligand, or was on Mo or a compound.", "That check is of clean faces. Among spectators only two values were checked, water's binding among O on Ru and CO's barrier to burning among O on Rh (with 0.44 of a layer, against the measured 0.5), and the mean absolute error was 0.18 eV (20% of the mean size) in rev-vdW-DF2, 0.33 (37%) in r²SCAN+rVV10, 0.18 (21%) in optB88-vdW and 0.27 (30%) in RPBE. These are too few for a pass.", "A lower arrangement may exist. A fragment that is no step's reactant has seldom had such a start.", "Of 161 random states and tops on covered faces, a search twice as long from another seed found one lower by over 0.1 eV for 29 (18%), by 1.12 eV at most, and only a higher one for 25. It found one for 1 of the 2 that had none.", "In 14 random cases with no spin in the narrower cells, VASP's r²SCAN+rVV10 gave the saddles' heights over their two ends within 0.008 eV of this program's on average (1.0% of their mean size), and 0.04 eV at worst."], "search": "The learned potential PET-MAD relaxed 118 starts, and then 64 changes to the lowest. Some were set aside, as it broke up (22 starts); two spectators came within bonding distance (11 starts); one of the slab's atoms left its site (3 starts); it bonded to a spectator (1 start). Another learned potential relaxed the lowest again. DFT relaxed 5 of the proposed structures.", "reaction": "3 SiH4(g) → SiH3SiH2SiH2* + 2.5 H2(g)", "its_energy_eV": {"covered": {"rev-vdW-DF2": -0.06, "r²SCAN+rVV10": 0.07, "optB88-vdW": -0.01, "RPBE": 1.25, "range": "1.31 eV, 377% of their mean size (0.13 eV without RPBE)", "signs": "differ"}, "clean": {"rev-vdW-DF2": -1.7, "r²SCAN+rVV10": -1.75, "optB88-vdW": -1.41, "RPBE": -0.43}}, "rise_from_the_clean_face_eV": {"rev-vdW-DF2": 1.64, "r²SCAN+rVV10": 1.82, "optB88-vdW": 1.4, "RPBE": 1.68, "range": "0.42 eV, 26% of their mean size (0.42 eV without RPBE)", "signs": "agree"}, "in_rev-vdW-DF2": {"bonded": "Si to 2 Nb and 1 Si; H to 1 Nb", "bonded_on_the_clean_face": "Si to 1 Nb and 1 Si; H to 1 Nb (×3); Si to 2 Nb and 1 Si", "bonds_to_the_slab_Å": {"Si1–Nb(s)": [2.57, 2.79], "Si1–Si(s)": [2.8], "H3–Nb(s)": [1.97]}, "own_bonds_Å": {"Si1–H2": 1.5, "Si1–H3": 1.66, "Si1–Si4": 2.4, "Si4–H5": 1.5, "Si4–H6": 1.5, "Si4–Si7": 2.35, "Si7–H8": 1.5, "Si7–H9": 1.5, "Si7–H10": 1.5}, "bader_charge_e": -0.44, "bader_charges_e": {"Si1": 0.91, "Si4": 1.23, "Si7": 1.88}, "work_function_eV": {"the_layer_alone": 3.68, "with_it": 4.08}, "wavenumbers_cm-1": "50 62 87 108 153 182 228 257 323 372 445 482 490 564 629 677 705 801 852 894 922 922 1227 1329 2093 2099 2112 2130 2143 2151", "to_the_nearest_spectators_Å": ["H2–H(l) 1.91", "H2–H(l) 1.97", "H5–H(l) 2.25"], "structure_Å": "Si1 0.00 0.00 0.41; H2 -1.40 -0.49 0.68; H3 -0.32 1.60 0.10; Si4 0.48 0.43 2.71; H5 0.96 1.83 2.97; H6 -0.83 0.30 3.45; Si7 2.01 -0.93 3.86; H8 1.66 -2.38 3.77; H9 2.03 -0.55 5.31; H10 3.40 -0.76 3.33; Nb(s) -0.13 1.62 -1.87; Nb(s) 1.21 -1.20 -1.52; Si(s) 2.27 1.06 -0.84; H(l) -2.92 -1.55 1.11; H(l) -2.94 0.38 1.56; H(l) 0.47 3.39 1.42"}, "doubts": ["Some of these results are doubtful; see the notes after them."], "notes_on_the_results": {"doubts": ["SiH3SiH2SiH2*, with the layer, moves an atom of the slab by about 1.44 Å, so it doesn't simply lie on the face as that was cut.", "In rev-vdW-DF2 2 of 5 starts of SiH3SiH2SiH2* didn't stay as they were. The lowest of those moved an atom of the surface by 2.4 Å, 0.29 eV below the given state, which may be short-lived.", "In rev-vdW-DF2 2 of 6 starts of SiH3SiH2SiH2* on the clean face didn't stay as they were. The lowest of those became SiH2SiH2* + SiH3*, 0.62 eV below the given state, which may be short-lived."]}, "run_times": ["a search for a fragment's layers with the learned potential PET-MAD (167 atoms): 6,294 s on 16 vCPUs (AMD EPYC).", "anneals by molecular dynamics, and relaxations with a learned potential, and not DFT (135 atoms): 96 s on one shared H100.", "relaxations with a learned potential, and not DFT, 2 runs (135 to 145 atoms): 2 s each on one shared H100.", "rev-vdW-DF2 relaxation of a slab in our DFT code, 10 runs (135 to 145 atoms): 132 to 405 s each on 16 vCPUs (AMD EPYC, Intel Xeon).", "rev-vdW-DF2 single point on a slab in our DFT code, with a search for lower electronic states, 4 runs (135 to 145 atoms): 36 to 519 s each on 16 vCPUs (AMD EPYC, Intel Xeon).", "a search for a fragment's poses with the learned potential PET-MAD (97 atoms): 736 s on 16 vCPUs (AMD EPYC).", "a search for a fragment's poses among spectators with the learned potential PET-MAD (145 atoms): 1,023 s on 16 vCPUs (AMD EPYC).", "r²SCAN+rVV10 single point on a slab in our DFT code, with a search for lower electronic states, 2 runs (135 to 145 atoms): 156 to 201 s each on 16 vCPUs (AMD EPYC).", "optB88-vdW single point on a slab in our DFT code, with a search for lower electronic states, 2 runs (135 to 145 atoms): 77 to 79 s each on 16 vCPUs (AMD EPYC).", "RPBE single point on a slab in our DFT code, with a search for lower electronic states, 2 runs (135 to 145 atoms): 43 to 166 s each on 16 vCPUs (AMD EPYC, Intel Xeon).", "rev-vdW-DF2 force constants of an adsorbate by finite differences in our DFT code, 2 runs (145 atoms): 442 to 503 s each on 16 vCPUs (AMD EPYC)."]}